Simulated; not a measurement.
{"formula": "AgZnNi2F8", "space_group": "C2/m", "property": "refractive index and optical absorption", "method": {"name": "r²SCAN+U by independent particles, moved to HSE06's gap, without excitons, local fields, phonons or spin–orbit coupling", "program": "dft", "known_error": "We have no test on magnets, and in our tests on 54 other crystals with direct gaps over 1.2 eV, it missed the refractive index measured below the gap by 3% on average."}, "notes": ["The onsets share the error of HSE06's gap. In our tests on 44 magnetic insulators of 3d metals, HSE06 missed the measured gap, mostly an edge of absorption, by 0.7 eV on average, and was usually too wide.", "The remaining notes are on the crystal's structure and ground state.", "r²SCAN+U can choose the wrong magnetic order, or give one to a crystal that really has none."], "caution": "Some of these results are doubtful; see the notes after them.", "structure": {"cell": {"a": 6.753, "b": 6.711, "c": 6.414, "beta": 92.6}, "sites": [["Ag", "2a", 0, 0, 0], ["Zn", "2c", 0, 0, 0.5], ["Ni", "4i", 0.498, 0, 0.2582], ["F", "4g", 0, 0.3171, 0], ["F", "4h", 0, 0.3054, 0.5], ["F", "4i", 0.2022, 0, 0.2612], ["F", "4i", 0.2131, 0, 0.7174]], "relaxed_in": "r²SCAN+U (U = 2.4 eV on Ni)", "starting_structure": "a calculated one from the Alexandria database"}, "values": {"refractive_index_at_long_wavelengths": 1.68, "electronic_permittivity": 2.82, "refractive_index_at_589_nm": 1.79, "refractive_index_at_589_nm_by_polarisation": {"at 41° from a": 1.6, "at 44° from c": 1.84, "along b": 1.92}, "birefringence_at_long_wavelengths": 0.168, "birefringence_at_589_nm": 0.322, "abbe_number": null, "onset_of_direct_absorption_at_1_per_μm_eV": 2.39, "onset_above_band_gap_eV": 0.09, "onset_of_direct_absorption_at_10_per_μm_eV": 3.17, "direct_absorption_at_589_nm_per_μm": 0, "efficiency_of_an_ideal_solar_cell_0.5_μm_thick_by_direct_absorption_percent": 13.3}, "ground_state": {"method": "r²SCAN+U", "program": "dft", "energy_above_hull_meV_per_atom": 36, "magnetic_order": "antiferromagnetic", "kind_of_order_is_decided_in_this_method": false}, "notes_on_the_results": {"notes": ["Every transition is moved up by 1.60 eV, which makes the least direct gap 2.39 eV, as in HSE06. The band gap in HSE06 is 2.31 eV, and without phonons nothing is absorbed between the two.", "The transition across r²SCAN+U's least direct gap is forbidden or nearly so: its Kane energy 2|p|²/m is under 0.01 eV. No transition at that point up to 3.0 eV higher has a mean Kane energy of 1 eV.", "Some polarisation reaches 1 per μm at 2.39 eV, and each has done so by 2.60 eV. But they don't all reach it at once until 2.88 eV.", "Up to 9 eV, the mean ε₂, smoothed, has 6 peaks, of which the lowest in energy and the most prominent are 0.90 at 2.5 eV, 1.8 at 3.3 eV, 1.0 at 4.0 eV and 0.77 at 6.5 eV.", "The mean index doesn't rise from 656 nm to 486, where it is 1.75 and 1.72, so it has no Abbe number.", "The mean indices, the absorption, its onsets and the efficiency are from n and k averaged over the three principal polarisations, whose permittivities are the eigenvalues of the complex tensor. The electronic permittivity is the mean of those eigenvalues in the static limit, and so needn't be the mean index squared.", "Sunlight (AM1.5G) offers 8.9 mA/cm² above the band gap of 2.31 eV, of which a film 500 nm thick on a mirror, with no reflection at its front, absorbs 7.2 by direct transitions. With only the radiative loss of a perfect absorber with that gap, a film's efficiency would be 13.3%. That is as uncertain as the absorption near the edge.", "The shift exceeds the gap that it corrects, so the strength of the absorption near the edge is uncertain. Where that absorption is strong, the index is uncertain too, even at long wavelengths. In a magnet one shift for all transitions is crude, and those within an ion's own shell, which colour many such crystals, are missing.", "The remaining notes are on the crystal's structure and ground state.", "The magnetic order is undecided, since the lowest states are too close to rank with confidence.", "The gap depends on the order: in r²SCAN+U and on the same k-points, another state, with a net moment of 3.0 μB per formula unit, has a gap that is 0.07 eV narrower.", "The crystal has moments on Ag, which has no U, and in our tests on such compounds the gap in r²SCAN+U was typically a third of HSE06's."]}, "run_times": {"this_property": ["HSE06 single point with band energies (24 atoms, 30 k-points, bands at 6 k-points, spin-polarised): 1.8 min on 16 vCPUs (AMD EPYC).", "r²SCAN+U single point with independent-particle optics, 2 runs (24 atoms, 128 k-points, spin-polarised): 60 s (1 k-point for the optics, 51 empty bands) and 22 min (86 empty bands) on 16 vCPUs (AMD EPYC).", "Together these used 6.6 vCPU-hours."]}}